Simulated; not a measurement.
{"material": "amorphous In₇₂Zn₁₇Al₁₁ oxide", "nominal_atomic_percent": {"Al": 4.55, "In": 29.81, "O": 58.59, "Zn": 7.04}, "how_its_cells_were_made": "The learned potential PET-MAD-S 1.6 cooled 6 melts of about 99 atoms (starting temperature 3000 to 3300 K) at 67 to 220 K/ps, with its pressure corrected to DFT's, to 45% of their starting temperature, and then to 300 K in a few ps. VASP, in r²SCAN+rVV10 without spin, then relaxed each glass's atoms and volume at 0 K. Springs kept the hot anions from pairing. So fast a quench leaves more disorder than a real glass has, and the composition may really crystallise or unmix.", "cell": "Number 2 of 6. One cell's values scatter about the glass's.", "atoms_in_the_cell": {"Al": 5, "In": 29, "O": 58, "Zn": 7}, "structure": {"method": "A learned potential's quench, last relaxed in r²SCAN+rVV10 by our DFT code.", "cubic_cell_side_angstrom": 10.822, "positions_angstrom": {"Al": [[6.55, 9.71, 7.23], [4.01, 9.06, 9.33], [10.51, 9.35, 3.63], [1.75, 5.66, 0.19], [0.69, 3.88, 8.65]], "In": [[0.34, 0.28, 6.17], [5.21, 1.84, 4.04], [9.2, 1.68, 3.16], [4.42, 7.58, 1.8], [0.36, 3.65, 5.5], [8.21, 1.73, 6.11], [6.88, 1.54, 0.83], [0.14, 5.82, 3.1], [8.44, 3.94, 8.67], [5.63, 7.4, 5.04], [0.57, 1.88, 0.17], [1.72, 8.91, 1.0], [2.25, 7.85, 4.72], [0.8, 8.55, 8.3], [3.54, 3.3, 9.9], [4.08, 0.29, 1.03], [7.19, 10.06, 3.61], [8.09, 4.9, 4.84], [9.73, 6.83, 10.29], [9.5, 9.82, 0.85], [2.86, 6.09, 7.74], [2.18, 0.32, 3.54], [3.91, 4.82, 4.37], [7.69, 7.13, 2.25], [5.84, 1.18, 8.94], [2.95, 2.08, 6.58], [9.21, 4.13, 1.0], [5.48, 4.26, 7.2], [6.0, 6.06, 10.01]], "O": [[5.6, 0.56, 2.41], [0.17, 8.54, 10.44], [2.63, 7.05, 0.79], [5.92, 6.04, 1.26], [2.79, 8.04, 8.61], [3.77, 0.6, 4.9], [8.9, 8.72, 3.09], [2.2, 0.24, 7.25], [6.15, 5.23, 4.03], [10.2, 3.51, 9.97], [4.93, 10.04, 8.07], [0.11, 5.75, 0.93], [3.74, 6.75, 3.62], [1.37, 7.12, 6.55], [1.86, 3.91, 7.08], [6.52, 9.39, 5.53], [1.18, 9.71, 4.73], [1.4, 5.47, 9.27], [6.92, 5.53, 8.25], [1.69, 2.51, 9.35], [1.72, 4.48, 3.78], [4.37, 5.8, 6.28], [3.26, 9.48, 2.34], [10.27, 9.8, 7.52], [7.16, 8.51, 8.32], [8.85, 5.49, 2.7], [9.26, 3.07, 4.69], [6.22, 10.67, 10.55], [10.52, 2.72, 1.9], [3.92, 8.41, 5.75], [4.33, 5.09, 9.08], [0.34, 10.15, 2.11], [9.81, 7.16, 8.27], [7.18, 1.25, 4.41], [7.4, 3.57, 6.65], [2.28, 1.41, 1.73], [1.32, 1.84, 4.98], [4.49, 3.17, 5.55], [4.39, 3.39, 2.81], [7.35, 2.48, 9.7], [0.68, 7.77, 3.27], [9.71, 0.04, 4.45], [4.82, 2.0, 0.02], [6.1, 8.27, 2.98], [4.5, 2.5, 8.08], [8.27, 8.14, 0.41], [8.22, 5.39, 10.47], [8.25, 0.29, 1.91], [10.18, 4.39, 7.52], [3.03, 10.02, 10.44], [7.58, 6.76, 5.64], [10.21, 5.51, 5.03], [2.51, 4.19, 0.67], [5.1, 8.02, 10.35], [7.56, 3.14, 1.95], [7.39, 0.42, 7.61], [9.96, 0.5, 10.35], [9.96, 1.71, 7.2]], "Zn": [[2.41, 3.29, 2.35], [9.37, 0.4, 8.56], [7.99, 7.06, 7.45], [3.64, 10.09, 6.44], [10.51, 6.19, 6.78], [6.87, 8.96, 10.15], [6.05, 4.36, 2.27]]}}, "density": {"method": "The volume that VASP's r²SCAN+rVV10 gave after the learned potential's quench.", "known_error": "It was 4% from the measured density (root mean square) in 45 oxide glasses and dense films.", "g_per_cm3": 6.35}, "thermal_conductivity": {"method": "Calculated by the harmonic theory of Allen and Feldman, in r²SCAN+rVV10 without spin, by our plane-wave PAW DFT code. That relaxed the cell's atoms again at its volume, to 0.003 eV/Å, and found its force constants by perturbation theory, at 500 eV and Γ. They were interpolated to 4×4×4 wavevectors, with the long-ranged forces of the Born charges. A mode's diffusivity sums its couplings to the others by the heat flux, and we gave that sum's delta function a Gaussian's standard deviation of 1.1 meV, which is four spacings of the lower half of the modes. The modes have Bose–Einstein statistics, and the structure is frozen at every temperature. Anharmonicity, the long free paths of sound waves, any electrons' heat and a film's interfaces are left out.", "known_error": "It usually reads low, and it failed its check on films. For about 55 bulk oxide glasses at room temperature, it gave a median 0.8 of the measured value, and 0.65 to 1.1 for eight in ten. About a quarter of those were measured as diffusivities, which we multiplied by our own heat capacities. For 19 oxide and nitride films the median was 0.8 too, but that range was 0.5 to 1.6, and it predicted the changes between one laboratory's films no better than assuming none. In–Zn and In–Ga–Zn oxides read 0.45 to 0.75, and no oxide of Hf or Zr could be checked. Other temperatures are nearly unchecked, and the cold values can be much lower still, as Si₃N₄'s was at 100 K.", "at_300_k_w_per_m_k": 0.758, "along_x_y_and_z_at_300_k_w_per_m_k": [0.783, 0.735, 0.755], "by_temperature_w_per_m_k": {"100 K": 0.426, "150 K": 0.559, "200 K": 0.651, "250 K": 0.715, "300 K": 0.758, "400 K": 0.81, "500 K": 0.838, "600 K": 0.854}}, "dielectric_response": {"method": "Perturbation theory in r²SCAN+rVV10 by our DFT code, on a shifted 2×2×2 mesh, with the ions' part from the harmonic modes at Γ. One soft mode can dominate that part in a cell.", "known_error": "These weren't themselves checked against measurements. In 356 oxide cells both constants were a median 2% above those of a method in VASP, whose static constant erred by about 25% against measured oxides. That one was 1.6 to 1.8 times too high for five of nine films with much La or Zr, and only 0.4 to 0.6 of the four highest measured constants, those of Nb₂O₅, SrTa₂O₆, LaLuO₃ and a bismuth borate.", "electronic_dielectric_constant": 4.27, "static_dielectric_constant": 13.2, "mean_born_charges_e": {"Al": 2.81, "In": 3.23, "O": -2.11, "Zn": 2.09}}, "notes_on_the_results": {"remarks": ["3 of the 6 melts showed Bragg peaks at first, and ended amorphous only when cooled again, faster."]}, "run_times": ["r²SCAN+rVV10 relaxation, perturbation theory with a field and Allen–Feldman sums in our DFT code (99 atoms): 763 s on 16 vCPUs (AMD EPYC)."]}